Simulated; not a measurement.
{"formula": "Rh2TiSn", "space_group": "I4/mmm", "property": "relaxed structure and ground state", "method": {"name": "vdW-DF-cx", "program": "VASP 6.6.1", "in_general": "The crystal is relaxed with density functional theory in VASP, a plane-wave PAW code, using vdW-DF-cx, a nonlocal van der Waals functional, with spin. DFT starts from a learned potential's guess (PET-MAD or PET-OMat) where that lies near the starting structure, and from the starting structure too where the guess goes far. A few collinear magnetic orders are tried wherever a moment survives, and the relaxation keeps the starting symmetry unless such an order lowers it. All this is at 0 K, for perfectly ordered crystals, without zero-point energy, spin–orbit coupling or a Hubbard U. VASP gives the energies, forces and stresses, and our own optimiser moves the atoms and the cell, with the stress corrected for the finite cutoff."}, "structure": {"cell": {"a": 4.094, "c": 7.315}, "sites": [["Rh", "4d", 0, 0.5, 0.25], ["Ti", "2a", 0, 0, 0], ["Sn", "2b", 0, 0, 0.5]], "relaxed_in": "vdW-DF-cx", "starting_structure": "a calculated one from the Open Quantum Materials Database", "before_relaxation": {"space_group": "I4/mmm", "cell": {"a": 4.146, "c": 7.364}, "sites": [["Rh", "4d", 0, 0.5, 0.25], ["Ti", "2a", 0, 0, 0], ["Sn", "2b", 0, 0, 0.5]]}}, "values": {"volume_Å3_per_atom": 15.33, "density_g_per_cm3": 10.09, "formation_energy_eV_per_atom": -0.75, "band_gap_eV": 0.0, "magnetic_order": "none"}, "notes_on_the_results": {"notes": ["Relaxed Rh₂TiSn: space group I4/mmm, 4 atoms in the primitive cell, 15.33 Å³ per atom, 10.09 g/cm³", "Neighbours: Rh has 4 Ti at 2.74 Å, 4 Sn at 2.74 Å and 4 Rh at 2.90 Å [cuboctahedron]. Ti has 8 Rh at 2.74 Å and 4 Sn at 2.90 Å [cuboctahedron]. Sn has 8 Rh at 2.74 Å and 4 Ti at 2.90 Å [cuboctahedron].", "Formation energy: −0.750 eV per atom, from fcc Rh (space group Fm-3m), ω-Ti (space group P6/mmm; vdW-DF-cx puts this form 14 meV per atom lower than hcp Ti) and white Sn (space group I4_1/amd; vdW-DF-cx puts this form 56 meV per atom lower than grey Sn).", "Magnetism: no moments. No lower state came from starting with parallel spins.", "Band gap (vdW-DF-cx): none, so it is a metal. The density of states at the Fermi level, averaged over about 0.1 eV, is 0.48 per eV per atom."]}, "run_times": {"this_calculation": ["The learned potential PET-MAD, first guess at the structure, which DFT may not use (4 atoms): 10 s on 4 vCPUs (Intel Xeon).", "VASP, vdW-DF-cx single point, 3 runs (4 atoms, light settings): from 32 s (432 k-points) to 38 s (75 k-points, spin-polarised) on 16 vCPUs, summing to 1.7 min.", "The learned potential PET-OMat, finite-difference Hessian to precondition DFT's relaxation, 2 runs (4 atoms): 7 to 8 s each on 4 vCPUs (Intel Xeon).", "VASP, vdW-DF-cx relaxation, 2 runs (4 atoms): 94 s (7×7×7 k-mesh, 3 steps) and 4.8 min (2,025 k-points, 4 steps) on 16 vCPUs (AMD EPYC).", "VASP, vdW-DF-cx single point with band energies (4 atoms, 800 k-points, bands at 199 k-points): 1.7 min on 16 vCPUs (AMD EPYC).", "Together these used 2.6 vCPU-hours."]}}